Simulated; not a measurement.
{"material": "amorphous Al₀.₇Ga₀.₃O₁.₀₉N₀.₂₇ on Ge", "family": "amorphous insulators on silicon, germanium and other cubic channels", "design": {"channel": "Ge", "host": "Al", "guest": "Ga", "share": 0.3, "nitrogen": 0.2}, "what": "one periodic stack of amorphous Al₀.₇Ga₀.₃O₁.₀₉N₀.₂₇ and Ge(001), with two interfaces", "formula": "Al47Ga20Ge88N21O85", "method": "A stack is periodic, with two abrupt interfaces on Ge(001), and has no native oxide, interlayer, hydrogen or fixed charge. The insulator has just enough extra anions to take the electrons of the faces' cut bonds. The insulator was melted and quenched between the faces by the learned potential PET-MAD, with every mass set to 25 u, under restraints that keep the channel whole, its back bonds free of anions, the anions apart and the film unpolarised. Then r²SCAN relaxed it for up to about eight steps at one k-point, with the channel's inner planes held, and lined up the two sides by the potentials at their atoms. The insulator's edges are medians over 6 cells of the glass alone, which PET-MAD quenched and r²SCAN relaxed. They are from PBE0 with 1/ε∞ of exact exchange, in one snapshot of PET-MAD's zero-point and 300 K vibrations. The channel's edges are HSE06's at r²SCAN's lattice, with the valence edge raised as spin–orbit coupling raises r²SCAN's. The code is our DFT code, but for the channel's lattice and spin–orbit shift and the glass's ε∞, which are VASP's.", "check_against_measurements": {"summary": "This method failed its check, against internal photoemission from one group on 12 channels and photoemission from seven groups on silicon. Between channels, a change in the insulator's conduction edge over the channel's valence edge was 0.68 eV off (root mean square), where 0.5 was allowed and predicting no change gives 0.70. A change of insulator was 0.69 eV off for electrons, against 0.64, and 0.87 for holes, against 0.92. Without silica, both were about twice as far off as predicting no change. Against internal photoemission, the conduction edges of insulators other than silica lay 0.5 eV too low on silicon, on average, and 0.5 eV too high on germanium. Barriers for holes were 0.7 eV too high on average, and Al₂O₃'s and HfO₂'s on silicon 0.9 to 2.3 eV too high. Nine of the alloy channels weren't compared, SiGe among them. The channel's gap, which the barrier for electrons subtracts, is unchecked, as are the density, the permittivity and the bonds.", "properties": {}}, "caveats": ["The potential feels no long-range field, and it sets where the ions near the interface end up, and so the interface's dipole. Melting eight pairs again in r²SCAN moved their mean barriers by up to 0.7 eV, and the standard errors leave that out.", "A stack has a gap if r²SCAN gives it over 0.3 eV at its one k-point. The others are averaged in, and the mean is unsound if they are the majority.", "By our own rule, a cell is partly crystallised if its cations' strongest Bragg peak is over half a perfect crystal's. Glassy ones have 0.15 to 0.4 of it, and some lie between.", "The hybrid's gaps of these glasses can miss those of real films by about 2 eV either way. Silica's is 9.9 eV against a measured 8.9 (Afanas'ev and Stesmans, 2000)."], "against_photoemission": "This very pair wasn't compared. In the check's Al₂O₃ on Ge, the insulator's conduction edge over the channel's valence edge is 0.58 eV above one group's measured value, and the barrier for holes is 0.48 eV above what follows from that group's gap of the insulator. Nitrogen moves the valence edge, and this design may miss by another amount.", "this_stack": {"electron_barrier_ev": 1.89, "hole_barrier_ev": 2.422, "r2scan_gap_at_one_k_point_ev": 0.588}, "mean_of_all_stacks": {"electron_barrier_ev": 1.652, "hole_barrier_ev": 2.66, "percent_with_a_gap": 70.0}, "partly_crystallised": false, "strongest_bragg_peak_of_the_cations": 0.18, "mean_atom_of_the_channel_faces": {"bonds_to_insulator_anions": 1.938, "bonds_to_insulator_cations": 0.188, "bonds_along_the_face": 0.0, "share_with_under_four_bonds": 0.062}, "largest_force_left_ev_angstrom": 0.052, "quench_ps": 14.4, "structure_from_learned_potential": {"lattice_angstrom": [[11.361, 0.0, 0.0], [0.0, 11.361, 0.0], [0.0, 0.0, 32.859]], "sites_fractional": [["Ge", 0.0731, 0.0305, 0.4404], ["Ge", 0.246, 0.2612, 0.4279], ["Ge", 0.004, 0.4988, 0.4425], ["Ge", 0.2585, 0.759, 0.433], ["Ge", 0.4763, 0.9556, 0.4257], ["Ge", 0.7923, 0.2761, 0.437], ["Ge", 0.5393, 0.521, 0.4423], ["Ge", 0.7305, 0.7394, 0.4245], ["Ge", 0.1136, 0.3821, 0.3878], ["Ge", 0.3807, 0.1272, 0.39], ["Ge", 0.1302, 0.8782, 0.3885], ["Ge", 0.3766, 0.6092, 0.3951], ["Ge", 0.6373, 0.3785, 0.3928], ["Ge", 0.8934, 0.1148, 0.3976], ["Ge", 0.6168, 0.8652, 0.3802], ["Ge", 0.8819, 0.617, 0.3915], ["Ge", 0.9968, 0.2454, 0.3473], ["Ge", 0.2552, 0.0045, 0.3456], ["Ge", 0.9975, 0.7515, 0.3477], ["Ge", 0.2496, 0.4972, 0.3472], ["Ge", 0.5065, 0.2534, 0.3482], ["Ge", 0.7548, 0.0034, 0.3486], ["Ge", 0.4877, 0.7364, 0.3446], ["Ge", 0.7542, 0.502, 0.3463], ["Ge", 0.125, 0.125, 0.3025], ["Ge", 0.375, 0.375, 0.3025], ["Ge", 0.125, 0.625, 0.3025], ["Ge", 0.375, 0.875, 0.3025], ["Ge", 0.625, 0.125, 0.3025], ["Ge", 0.875, 0.375, 0.3025], ["Ge", 0.625, 0.625, 0.3025], ["Ge", 0.875, 0.875, 0.3025], ["Ge", 0.0, 0.0, 0.2593], ["Ge", 0.25, 0.25, 0.2593], ["Ge", 0.0, 0.5, 0.2593], ["Ge", 0.25, 0.75, 0.2593], ["Ge", 0.5, 0.0, 0.2593], ["Ge", 0.75, 0.25, 0.2593], ["Ge", 0.5, 0.5, 0.2593], ["Ge", 0.75, 0.75, 0.2593], ["Ge", 0.125, 0.375, 0.2161], ["Ge", 0.375, 0.125, 0.2161], ["Ge", 0.125, 0.875, 0.2161], ["Ge", 0.375, 0.625, 0.2161], ["Ge", 0.625, 0.375, 0.2161], ["Ge", 0.875, 0.125, 0.2161], ["Ge", 0.625, 0.875, 0.2161], ["Ge", 0.875, 0.625, 0.2161], ["Ge", 0.0, 0.25, 0.1729], ["Ge", 0.25, 0.0, 0.1729], ["Ge", 0.0, 0.75, 0.1729], ["Ge", 0.25, 0.5, 0.1729], ["Ge", 0.5, 0.25, 0.1729], ["Ge", 0.75, 0.0, 0.1729], ["Ge", 0.5, 0.75, 0.1729], ["Ge", 0.75, 0.5, 0.1729], ["Ge", 0.125, 0.125, 0.1297], ["Ge", 0.375, 0.375, 0.1297], ["Ge", 0.125, 0.625, 0.1297], ["Ge", 0.375, 0.875, 0.1297], ["Ge", 0.625, 0.125, 0.1297], ["Ge", 0.875, 0.375, 0.1297], ["Ge", 0.625, 0.625, 0.1297], ["Ge", 0.875, 0.875, 0.1297], ["Ge", 0.0048, 0.9979, 0.0848], ["Ge", 0.2544, 0.2477, 0.088], ["Ge", 0.999, 0.5032, 0.0851], ["Ge", 0.248, 0.754, 0.084], ["Ge", 0.503, 0.0024, 0.0859], ["Ge", 0.7562, 0.2498, 0.0839], ["Ge", 0.5014, 0.5042, 0.0844], ["Ge", 0.7511, 0.7538, 0.0874], ["Ge", 0.1281, 0.3696, 0.0462], ["Ge", 0.3837, 0.1325, 0.0438], ["Ge", 0.1316, 0.8823, 0.0379], ["Ge", 0.3757, 0.6345, 0.04], ["Ge", 0.6374, 0.3836, 0.0414], ["Ge", 0.8918, 0.1298, 0.0406], ["Ge", 0.6477, 0.8969, 0.0442], ["Ge", 0.8878, 0.6487, 0.0431], ["Ge", 0.0466, 0.2259, 0.9983], ["Ge", 0.2584, 0.0211, 0.9975], ["Ge", 0.979, 0.7907, 0.9927], ["Ge", 0.2607, 0.4774, 0.0027], ["Ge", 0.4885, 0.2782, 0.0012], ["Ge", 0.7905, 0.9962, 0.9937], ["Ge", 0.537, 0.7559, 0.0055], ["Ge", 0.7568, 0.5345, 0.9995], ["O", 0.823, 0.7078, 0.8293], ["N", 0.1707, 0.1483, 0.4576], ["Ga", 0.6734, 0.6425, 0.6212], ["Al", 0.3486, 0.9695, 0.5799], ["O", 0.9933, 0.8008, 0.5466], ["O", 0.6633, 0.7016, 0.8914], ["Al", 0.3562, 0.4651, 0.8473], ["O", 0.8351, 0.6793, 0.6176], ["O", 0.1687, 0.5143, 0.9547], ["Al", 0.6124, 0.0381, 0.8609], ["O", 0.2601, 0.9361, 0.6246], ["O", 0.4205, 0.6421, 0.926], ["O", 0.7604, 0.0649, 0.9456], ["O", 0.6074, 0.49, 0.923], ["O", 0.1384, 0.8656, 0.7585], ["O", 0.752, 0.3982, 0.636], ["O", 0.9606, 0.0095, 0.8135], ["Al", 0.5035, 0.1821, 0.6329], ["O", 0.7948, 0.8433, 0.4563], ["O", 0.1281, 0.7162, 0.8233], ["Al", 0.8673, 0.9566, 0.9108], ["Al", 0.3061, 0.2649, 0.5811], ["Al", 0.5758, 0.6485, 0.5192], ["O", 0.78, 0.2606, 0.7021], ["N", 0.4957, 0.0548, 0.8166], ["Al", 0.6163, 0.4261, 0.6627], ["O", 0.4993, 0.625, 0.7386], ["O", 0.6543, 0.3517, 0.5606], ["Ga", 0.052, 0.0032, 0.8579], ["N", 0.9699, 0.5103, 0.8003], ["O", 0.3389, 0.9849, 0.702], ["O", 0.1512, 0.1505, 0.6354], ["Al", 0.8661, 0.3781, 0.6771], ["O", 0.8597, 0.2109, 0.5702], ["Ga", 0.736, 0.3008, 0.833], ["Al", 0.9998, 0.3539, 0.8201], ["Al", 0.0229, 0.8113, 0.7268], ["N", 0.319, 0.6657, 0.629], ["O", 0.4987, 0.2345, 0.5023], ["O", 0.6607, 0.7875, 0.53], ["Al", 0.7069, 0.7921, 0.8537], ["Al", 0.7474, 0.9666, 0.7294], ["N", 0.3667, 0.8376, 0.7786], ["Ga", 0.7095, 0.919, 0.4952], ["O", 0.9336, 0.9786, 0.5959], ["Ga", 0.7737, 0.1276, 0.5326], ["O", 0.8461, 0.5134, 0.9495], ["Ga", 0.0076, 0.1292, 0.6024], ["Al", 0.4843, 0.0467, 0.7083], ["O", 0.3433, 0.9691, 0.9575], ["O", 0.1111, 0.2907, 0.7866], ["N", 0.3441, 0.0003, 0.5228], ["Al", 0.5307, 0.4364, 0.581], ["O", 0.5205, 0.3521, 0.6292], ["Al", 0.3293, 0.3208, 0.7024], ["O", 0.6285, 0.3007, 0.7913], ["Ga", 0.4951, 0.0714, 0.513], ["N", 0.1036, 0.5112, 0.6586], ["N", 0.9545, 0.2534, 0.6485], ["O", 0.2054, 0.464, 0.8313], ["O", 0.136, 0.8471, 0.6872], ["O", 0.5397, 0.8149, 0.9552], ["O", 0.7409, 0.9373, 0.8717], ["Al", 0.2863, 0.0776, 0.6498], ["O", 0.4009, 0.383, 0.5587], ["O", 0.1732, 0.2973, 0.6996], ["O", 0.3835, 0.3299, 0.8235], ["O", 0.0293, 0.6953, 0.9551], ["Ga", 0.9695, 0.6091, 0.6508], ["O", 0.9821, 0.1441, 0.7315], ["O", 0.2622, 0.2374, 0.5299], ["Al", 0.2814, 0.5701, 0.9224], ["O", 0.573, 0.0017, 0.4657], ["O", 0.666, 0.1667, 0.6178], ["O", 0.5488, 0.045, 0.6603], ["O", 0.4333, 0.7138, 0.5225], ["O", 0.9914, 0.8638, 0.8854], ["Al", 0.6186, 0.8897, 0.5697], ["O", 0.64, 0.6399, 0.983], ["Al", 0.9402, 0.2419, 0.9097], ["Al", 0.2517, 0.3654, 0.7884], ["O", 0.6399, 0.8197, 0.8034], ["Ga", 0.9209, 0.8152, 0.5997], ["Ga", 0.3848, 0.7237, 0.8737], ["O", 0.5354, 0.1711, 0.7361], ["O", 0.0486, 0.7435, 0.6264], ["O", 0.7069, 0.89, 0.6129], ["N", 0.5493, 0.258, 0.9509], ["Al", 0.1953, 0.7985, 0.6393], ["Ga", 0.3633, 0.9854, 0.846], ["Ga", 0.4204, 0.6785, 0.783], ["Al", 0.1228, 0.5687, 0.8018], ["N", 0.3879, 0.3997, 0.9839], ["O", 0.8594, 0.537, 0.6858], ["N", 0.3758, 0.8559, 0.4505], ["Al", 0.881, 0.5668, 0.8428], ["N", 0.6392, 0.0281, 0.5396], ["Ga", 0.135, 0.7141, 0.5394], ["O", 0.9976, 0.3292, 0.8718], ["Al", 0.3343, 0.834, 0.5071], ["Ga", 0.4077, 0.7113, 0.5813], ["N", 0.2048, 0.9641, 0.8423], ["N", 0.588, 0.5893, 0.6678], ["Al", 0.4674, 0.9322, 0.9284], ["N", 0.8798, 0.8894, 0.9658], ["Al", 0.6701, 0.2511, 0.7404], ["O", 0.8882, 0.3899, 0.4521], ["Al", 0.8862, 0.1538, 0.6885], ["Al", 0.0613, 0.2783, 0.7358], ["Al", 0.3729, 0.3294, 0.5075], ["O", 0.8565, 0.0106, 0.5073], ["O", 0.9853, 0.5982, 0.8846], ["O", 0.1532, 0.1251, 0.9783], ["O", 0.2909, 0.6946, 0.7094], ["Al", 0.6186, 0.3346, 0.5083], ["O", 0.763, 0.5997, 0.7535], ["Ga", 0.4735, 0.3951, 0.9329], ["N", 0.4127, 0.6096, 0.8332], ["N", 0.5509, 0.4792, 0.4958], ["O", 0.3848, 0.1996, 0.6741], ["Ga", 0.2058, 0.5359, 0.6123], ["O", 0.8738, 0.2667, 0.8049], ["O", 0.6233, 0.4049, 0.7161], ["Al", 0.5209, 0.9124, 0.7836], ["O", 0.0028, 0.2994, 0.9547], ["O", 0.7952, 0.0273, 0.68], ["O", 0.3258, 0.3632, 0.4585], ["N", 0.8608, 0.8514, 0.7389], ["O", 0.0328, 0.65, 0.7282], ["O", 0.5552, 0.0514, 0.911], ["O", 0.3379, 0.4751, 0.6908], ["Al", 0.115, 0.3086, 0.649], ["Al", 0.1881, 0.5632, 0.7075], ["Al", 0.2642, 0.8547, 0.7236], ["O", 0.2201, 0.3611, 0.6117], ["Al", 0.0043, 0.554, 0.9375], ["O", 0.2195, 0.6875, 0.8951], ["O", 0.0967, 0.9631, 0.489], ["Al", 0.7503, 0.285, 0.5987], ["O", 0.0878, 0.0904, 0.5523], ["Ga", 0.4736, 0.2216, 0.7898], ["Ga", 0.9927, 0.9628, 0.5342], ["N", 0.4454, 0.8731, 0.8766], ["O", 0.6754, 0.1825, 0.8661], ["O", 0.7866, 0.2873, 0.9204], ["O", 0.1471, 0.5713, 0.5618], ["O", 0.7761, 0.4521, 0.859], ["O", 0.9594, 0.3898, 0.7252], ["N", 0.3803, 0.1279, 0.6006], ["Al", 0.6909, 0.0228, 0.6395], ["Al", 0.2033, 0.0978, 0.5124], ["O", 0.349, 0.4427, 0.8996], ["O", 0.2021, 0.5058, 0.7586], ["O", 0.2098, 0.7398, 0.4856], ["O", 0.5852, 0.9403, 0.7343], ["O", 0.9562, 0.0869, 0.8982], ["Al", 0.5784, 0.6517, 0.9301], ["Al", 0.2064, 0.8465, 0.8047], ["Ga", 0.8993, 0.1162, 0.782], ["Al", 0.6352, 0.5626, 0.7242], ["Al", 0.076, 0.7319, 0.8776], ["Al", 0.9189, 0.5374, 0.7415], ["O", 0.2594, 0.8106, 0.5582], ["O", 0.3454, 0.2885, 0.754], ["O", 0.7528, 0.0986, 0.7588], ["O", 0.735, 0.2449, 0.4888], ["Al", 0.7508, 0.4363, 0.9128], ["O", 0.4724, 0.8689, 0.5858], ["Ga", 0.7852, 0.7527, 0.7756], ["N", 0.5677, 0.5995, 0.5777], ["Al", 0.4115, 0.6145, 0.6821], ["Al", 0.6626, 0.1747, 0.9237], ["O", 0.6249, 0.6578, 0.4571]]}, "structure_after_r2scan": {"lattice_angstrom": [[11.361, 0.0, 0.0], [0.0, 11.361, 0.0], [0.0, 0.0, 32.859]], "sites_fractional": [["Ge", 0.0583, 0.0241, 0.4392], ["Ge", 0.2333, 0.254, 0.4283], ["Ge", 0.9942, 0.4887, 0.4483], ["Ge", 0.2497, 0.7536, 0.432], ["Ge", 0.4684, 0.9481, 0.4261], ["Ge", 0.7792, 0.2701, 0.4379], ["Ge", 0.5341, 0.5173, 0.4417], ["Ge", 0.7262, 0.7356, 0.4236], ["Ge", 0.1058, 0.3844, 0.388], ["Ge", 0.3754, 0.1233, 0.3899], ["Ge", 0.1225, 0.8744, 0.3881], ["Ge", 0.3711, 0.6046, 0.3951], ["Ge", 0.6309, 0.3753, 0.3928], ["Ge", 0.8832, 0.1139, 0.3976], ["Ge", 0.6135, 0.8642, 0.3792], ["Ge", 0.8827, 0.6123, 0.3917], ["Ge", 0.9941, 0.244, 0.3478], ["Ge", 0.2509, 0.0002, 0.3462], ["Ge", 0.9939, 0.7471, 0.3468], ["Ge", 0.2461, 0.4937, 0.3467], ["Ge", 0.5022, 0.2498, 0.3479], ["Ge", 0.7514, 0.0012, 0.3476], ["Ge", 0.4838, 0.7331, 0.3449], ["Ge", 0.752, 0.4997, 0.3471], ["Ge", 0.125, 0.125, 0.3025], ["Ge", 0.375, 0.375, 0.3025], ["Ge", 0.125, 0.625, 0.3025], ["Ge", 0.375, 0.875, 0.3025], ["Ge", 0.625, 0.125, 0.3025], ["Ge", 0.875, 0.375, 0.3025], ["Ge", 0.625, 0.625, 0.3025], ["Ge", 0.875, 0.875, 0.3025], ["Ge", 0.0, 0.0, 0.2593], ["Ge", 0.25, 0.25, 0.2593], ["Ge", 0.0, 0.5, 0.2593], ["Ge", 0.25, 0.75, 0.2593], ["Ge", 0.5, 0.0, 0.2593], ["Ge", 0.75, 0.25, 0.2593], ["Ge", 0.5, 0.5, 0.2593], ["Ge", 0.75, 0.75, 0.2593], ["Ge", 0.125, 0.375, 0.2161], ["Ge", 0.375, 0.125, 0.2161], ["Ge", 0.125, 0.875, 0.2161], ["Ge", 0.375, 0.625, 0.2161], ["Ge", 0.625, 0.375, 0.2161], ["Ge", 0.875, 0.125, 0.2161], ["Ge", 0.625, 0.875, 0.2161], ["Ge", 0.875, 0.625, 0.2161], ["Ge", 0.0, 0.25, 0.1729], ["Ge", 0.25, 0.0, 0.1729], ["Ge", 0.0, 0.75, 0.1729], ["Ge", 0.25, 0.5, 0.1729], ["Ge", 0.5, 0.25, 0.1729], ["Ge", 0.75, 0.0, 0.1729], ["Ge", 0.5, 0.75, 0.1729], ["Ge", 0.75, 0.5, 0.1729], ["Ge", 0.125, 0.125, 0.1297], ["Ge", 0.375, 0.375, 0.1297], ["Ge", 0.125, 0.625, 0.1297], ["Ge", 0.375, 0.875, 0.1297], ["Ge", 0.625, 0.125, 0.1297], ["Ge", 0.875, 0.375, 0.1297], ["Ge", 0.625, 0.625, 0.1297], ["Ge", 0.875, 0.875, 0.1297], ["Ge", 0.0022, 0.9977, 0.0851], ["Ge", 0.2516, 0.2487, 0.0884], ["Ge", 0.9961, 0.5037, 0.0858], ["Ge", 0.2465, 0.7534, 0.0845], ["Ge", 0.5007, 0.0026, 0.0866], ["Ge", 0.7532, 0.2508, 0.0846], ["Ge", 0.4992, 0.5041, 0.0845], ["Ge", 0.7488, 0.7543, 0.0876], ["Ge", 0.1193, 0.3665, 0.0468], ["Ge", 0.3775, 0.1293, 0.0445], ["Ge", 0.1242, 0.877, 0.0381], ["Ge", 0.3678, 0.6295, 0.0397], ["Ge", 0.6288, 0.378, 0.0411], ["Ge", 0.8833, 0.1262, 0.041], ["Ge", 0.6391, 0.892, 0.0438], ["Ge", 0.88, 0.6437, 0.043], ["Ge", 0.0373, 0.2225, 0.999], ["Ge", 0.2487, 0.0181, 0.9997], ["Ge", 0.9697, 0.7837, 0.9933], ["Ge", 0.2514, 0.4709, 0.0037], ["Ge", 0.4789, 0.2733, 0.0015], ["Ge", 0.7815, 0.9899, 0.9949], ["Ge", 0.5279, 0.7492, 0.0063], ["Ge", 0.7453, 0.5304, 0.0007], ["O", 0.8044, 0.6987, 0.8295], ["N", 0.1558, 0.1411, 0.4566], ["Ga", 0.6523, 0.637, 0.6226], ["Al", 0.3247, 0.9579, 0.5793], ["O", 0.9764, 0.7908, 0.5455], ["O", 0.6457, 0.6919, 0.8915], ["Al", 0.337, 0.4557, 0.8473], ["O", 0.8148, 0.6714, 0.6185], ["O", 0.1551, 0.5061, 0.9563], ["Al", 0.5942, 0.0294, 0.8613], ["O", 0.2388, 0.925, 0.6247], ["O", 0.4044, 0.6322, 0.9268], ["O", 0.7459, 0.0554, 0.9467], ["O", 0.5924, 0.4814, 0.9244], ["O", 0.1158, 0.8538, 0.7591], ["O", 0.7281, 0.3874, 0.6367], ["O", 0.9383, 0.0015, 0.8143], ["Al", 0.4789, 0.1721, 0.6332], ["O", 0.7835, 0.8336, 0.4587], ["O", 0.1083, 0.7057, 0.8238], ["Al", 0.8511, 0.9474, 0.9117], ["Al", 0.2826, 0.2544, 0.5813], ["Al", 0.5573, 0.6379, 0.5225], ["O", 0.7572, 0.2515, 0.703], ["N", 0.4758, 0.0451, 0.8177], ["Al", 0.5931, 0.4167, 0.6633], ["O", 0.4759, 0.6153, 0.739], ["O", 0.6318, 0.3422, 0.5612], ["Ga", 0.0321, 0.9936, 0.8581], ["N", 0.9491, 0.5006, 0.8007], ["O", 0.315, 0.975, 0.7027], ["O", 0.1266, 0.1399, 0.6358], ["Al", 0.8427, 0.3683, 0.6776], ["O", 0.8377, 0.2004, 0.5714], ["Ga", 0.716, 0.292, 0.8334], ["Al", 0.9787, 0.3437, 0.82], ["Al", 0.9994, 0.8023, 0.7271], ["N", 0.2974, 0.6561, 0.6291], ["O", 0.4807, 0.2283, 0.5022], ["O", 0.6412, 0.7778, 0.5307], ["Al", 0.6894, 0.7835, 0.8541], ["Al", 0.7239, 0.9572, 0.7297], ["N", 0.3451, 0.8284, 0.7796], ["Ga", 0.693, 0.9099, 0.4962], ["O", 0.9127, 0.9657, 0.5953], ["Ga", 0.7535, 0.1195, 0.5329], ["O", 0.8316, 0.5042, 0.9508], ["Ga", 0.9845, 0.1187, 0.6025], ["Al", 0.4596, 0.0373, 0.7088], ["O", 0.3321, 0.9631, 0.9598], ["O", 0.0899, 0.2815, 0.7866], ["N", 0.3266, 0.9921, 0.5218], ["Al", 0.5086, 0.4264, 0.5818], ["O", 0.4965, 0.3427, 0.6298], ["Al", 0.3059, 0.3106, 0.7025], ["O", 0.6074, 0.2906, 0.7919], ["Ga", 0.4777, 0.0641, 0.5135], ["N", 0.0813, 0.5002, 0.6585], ["N", 0.9311, 0.2439, 0.6491], ["O", 0.1865, 0.4548, 0.8312], ["O", 0.1124, 0.8379, 0.6875], ["O", 0.5246, 0.8043, 0.9557], ["O", 0.7232, 0.9278, 0.8726], ["Al", 0.2627, 0.0678, 0.6493], ["O", 0.3795, 0.3736, 0.5586], ["O", 0.1499, 0.2884, 0.6996], ["O", 0.3638, 0.3207, 0.8234], ["O", 0.0158, 0.688, 0.955], ["Ga", 0.9483, 0.6007, 0.6529], ["O", 0.9597, 0.1345, 0.7316], ["O", 0.2405, 0.2265, 0.53], ["Al", 0.2651, 0.5611, 0.9228], ["O", 0.561, 0.9946, 0.4668], ["O", 0.6416, 0.1571, 0.6187], ["O", 0.5233, 0.0349, 0.6608], ["O", 0.4148, 0.7032, 0.5227], ["O", 0.9728, 0.8534, 0.8859], ["Al", 0.5969, 0.8806, 0.5701], ["O", 0.628, 0.6323, 0.9836], ["Al", 0.9251, 0.2328, 0.9101], ["Al", 0.2309, 0.356, 0.7886], ["O", 0.6196, 0.8116, 0.8042], ["Ga", 0.9055, 0.8019, 0.5989], ["Ga", 0.3676, 0.7139, 0.8744], ["O", 0.5127, 0.1613, 0.7365], ["O", 0.0308, 0.7309, 0.6261], ["O", 0.6789, 0.8778, 0.6146], ["N", 0.5363, 0.2505, 0.951], ["Al", 0.1751, 0.7876, 0.6403], ["Ga", 0.3433, 0.9747, 0.8467], ["Ga", 0.3985, 0.6691, 0.7834], ["Al", 0.1024, 0.5588, 0.8022], ["N", 0.3751, 0.3906, 0.9841], ["O", 0.8358, 0.5264, 0.6862], ["N", 0.3666, 0.8492, 0.4501], ["Al", 0.8615, 0.558, 0.8435], ["N", 0.6203, 0.0192, 0.5407], ["Ga", 0.1196, 0.7072, 0.5383], ["O", 0.981, 0.3184, 0.8715], ["Al", 0.3197, 0.8257, 0.5068], ["Ga", 0.3881, 0.7009, 0.582], ["N", 0.1844, 0.954, 0.8427], ["N", 0.5654, 0.5804, 0.6685], ["Al", 0.4519, 0.9228, 0.9292], ["N", 0.8706, 0.884, 0.9672], ["Al", 0.6471, 0.2418, 0.741], ["O", 0.8799, 0.3782, 0.4531], ["Al", 0.8624, 0.1443, 0.6888], ["Al", 0.0389, 0.2689, 0.7359], ["Al", 0.3512, 0.317, 0.5084], ["O", 0.8373, 0.0035, 0.5078], ["O", 0.9671, 0.5887, 0.8854], ["O", 0.1436, 0.1209, 0.9801], ["O", 0.2687, 0.6853, 0.7091], ["Al", 0.6012, 0.3292, 0.5084], ["O", 0.7403, 0.5898, 0.754], ["Ga", 0.4573, 0.3861, 0.9328], ["N", 0.3939, 0.6006, 0.8337], ["N", 0.5463, 0.4787, 0.4956], ["O", 0.3605, 0.1891, 0.6743], ["Ga", 0.1831, 0.5267, 0.6121], ["O", 0.8527, 0.2572, 0.805], ["O", 0.5995, 0.3955, 0.7167], ["Al", 0.4997, 0.9033, 0.7843], ["O", 0.9897, 0.2913, 0.9549], ["O", 0.7701, 0.0188, 0.6804], ["O", 0.3082, 0.3564, 0.4597], ["N", 0.8379, 0.843, 0.7391], ["O", 0.0061, 0.6416, 0.727], ["O", 0.54, 0.0412, 0.9118], ["O", 0.315, 0.4653, 0.6908], ["Al", 0.091, 0.2997, 0.6489], ["Al", 0.1686, 0.5509, 0.707], ["Al", 0.2406, 0.845, 0.7238], ["O", 0.1954, 0.3507, 0.6111], ["Al", 0.9891, 0.5466, 0.9382], ["O", 0.2017, 0.6776, 0.8956], ["O", 0.0785, 0.9584, 0.4885], ["Al", 0.7268, 0.2745, 0.5994], ["O", 0.068, 0.0806, 0.5525], ["Ga", 0.4527, 0.2114, 0.7903], ["Ga", 0.9733, 0.9538, 0.5339], ["N", 0.4244, 0.8641, 0.878], ["O", 0.6581, 0.1733, 0.8667], ["O", 0.7724, 0.2774, 0.9211], ["O", 0.1324, 0.5644, 0.5607], ["O", 0.7579, 0.4427, 0.86], ["O", 0.9366, 0.3801, 0.7258], ["N", 0.3567, 0.1173, 0.6003], ["Al", 0.6651, 0.0123, 0.6401], ["Al", 0.1833, 0.0865, 0.5121], ["O", 0.3319, 0.4335, 0.8998], ["O", 0.1798, 0.4978, 0.7585], ["O", 0.1963, 0.7339, 0.484], ["O", 0.562, 0.9309, 0.7348], ["O", 0.9404, 0.0775, 0.8991], ["Al", 0.5623, 0.6426, 0.9307], ["Al", 0.1856, 0.8367, 0.805], ["Ga", 0.8771, 0.1062, 0.782], ["Al", 0.6117, 0.5531, 0.7248], ["Al", 0.0584, 0.7225, 0.8781], ["Al", 0.8962, 0.5276, 0.7418], ["O", 0.2405, 0.8061, 0.557], ["O", 0.3224, 0.2788, 0.7539], ["O", 0.7302, 0.0886, 0.7593], ["O", 0.7179, 0.2386, 0.489], ["Al", 0.7347, 0.4259, 0.914], ["O", 0.4503, 0.8593, 0.5855], ["Ga", 0.764, 0.743, 0.7758], ["N", 0.5458, 0.5898, 0.5794], ["Al", 0.3907, 0.6048, 0.6822], ["Al", 0.6477, 0.1646, 0.9242], ["O", 0.6158, 0.6533, 0.4514]]}, "definitions": "The barrier for holes is the channel's valence edge less the insulator's, and that for electrons is the insulator's conduction edge less the channel's. By our own rule, the glass's valence edge passes over one filled level for every 20 anions, which in oxides usually puts it 0.2 to 0.7 eV under the highest, and with nitrogen can put it further. Its conduction edge passes over up to as many empty levels that are spread over fewer than ten atoms.", "run_times": ["r²SCAN and HSE06 on the channel's crystal in our DFT code (8 atoms): 44 s on 16 vCPUs (Intel Xeon).", "melt, quench and vibrations of the glass with PET-MAD, 6 runs (125 atoms): 2,751 to 3,594 s each on 4 vCPUs (AMD EPYC).", "r²SCAN relaxation of the glass in our DFT code, 6 runs (125 atoms): 115 to 671 s each on 16 vCPUs (AMD EPYC, Intel Xeon).", "levels of the glass in our DFT code, once with HSE06 and twice with dielectric-dependent PBE0, 6 runs (125 atoms): 242 to 431 s each on 16 vCPUs (AMD EPYC, Intel Xeon).", "melt and quench of the insulator on the channel with PET-MAD, 10 runs (261 atoms): 768 to 1,365 s each on 16 vCPUs (AMD EPYC, Intel Xeon).", "r²SCAN relaxation of the stack in our DFT code, 10 runs (261 atoms): 346 to 709 s each on 16 vCPUs (Intel Xeon)."]}